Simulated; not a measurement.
{"step": "SiBrCH3* → CH3* + SiBr*", "face": "tetragonal WSi₂(112)", "about": "Part of a network of reactions for the thermal atomic layer deposition of WSi2 on itself. The slab was cut from the crystal at rev-vdW-DF2's lattice (a = 3.226, c = 7.858 Å), and is 8.4 Å thick, with its lowest 57% of atoms held and Si outermost. In rev-vdW-DF2 it had the lowest surface energy of 19 endings of 9 low-index faces that aren't polar, each in its smallest cell, at chemical potentials midway between those of the film's equilibria with its two neighbouring solids. In rev-vdW-DF2's tests of this slab with Cl, CO and an adatom, a finer k-mesh than the energies' moved an energy of adsorption by up to 0.005 eV (0.3%), a wider cell (where the site was the same) by 0.04 eV (2.4%), and more held layers by 0.09 eV (5.5%), where the percentages are of those energies' mean size. Its outer atoms shift off their symmetric places, in patterns that lie within 0.02 eV a cell of one another. The film is taken to be this form of the crystal, though it may grow in another, or be amorphous.", "method": "Plane-wave PAW DFT in our DFT code. rev-vdW-DF2 made the structures and vibrations, from starts that learned potentials proposed, and r²SCAN+rVV10, optB88-vdW and RPBE are single points on those structures. optB88-vdW is close kin to rev-vdW-DF2, so their agreement shows little, and RPBE has no dispersion, so it binds large fragments too weakly. A star marks what is adsorbed. Each fragment is alone in its cell on a clean face, where a film that grows is crowded and rough. Energies are electronic, with no zero-point energy unless they say so. The slab is W24Si60, with its lowest 48 atoms held, in a cell of 1.24 nm² by 25 Å, with a dipole correction. Its k-mesh is 2×2 shifted for structures and 3×3 for energies, which are extrapolated from a Gaussian smearing of 0.2 eV. Each energy had a search for lower electronic states. rev-vdW-DF2's also tested for a magnet, and the other methods have spin only where it found one. Wavenumbers are with the slab held still, so by the reduced mass the stretch of a bond to one of its atoms is too low, by up to about half where that atom is much the lighter. Reactants and products are each at their lowest found, and apart, from runs that aren't among those timed here. Atoms count as bonded within 1.22 times the sum of their covalent radii plus 0.1 Å, and hollows of different stacking aren't told apart.", "search": "The learned potential PET-MAD began 18 scans and 40 guesses with the bonds half made, and refined the lowest, which it also tried at 24 other places. Another learned potential climbed from 32 copies of the lowest tops. DFT tried 2 of the lowest paths, and a lower one may exist. Moves between sites and conformers are taken to be faster than the step. One calculator jumped between all these structures, which is the likely cause of any warning on its trajectory's energy.", "known_errors": ["Against 15 barriers of small molecules on Ru, Rh, Ir and NiAl, derived from measurements (three are those of functionals that match molecular beams, one of them RPBE), the mean absolute error was 0.41 eV (46% of the mean size) in rev-vdW-DF2, 0.50 (55%) in r²SCAN+rVV10, 0.35 (39%) in optB88-vdW and 0.16 (18%) in RPBE. On average rev-vdW-DF2 put the 7 from the gas 0.56 eV (77%) too low, the 5 splittings on the surface 0.29 eV (31%) too low and the 3 recombinations 0.28 eV (22%) too high. In rev-vdW-DF2, 29 differences between them of over 0.2 eV (0.87 on average) were 58% off, and 86% had the right sign. So rev-vdW-DF2 missed our pass mark (0.2 eV and 25%, with differences under 50% off and 85% right in sign). RPBE met it. Trends between faces are barely tested. No measured case had a halogen, a precursor or a large ligand, or was on Mo or a silicide.", "A random 162 steps were searched again on PET-MAD alone, about three times as hard and from another seed. In rev-vdW-DF2 its top was over 0.1 eV lower (about 14% of a typical barrier) in 24, and that much higher in 11. Only 10 of the lower ones were converged saddles that lead to the products, and those were at most 0.5 eV lower.", "As a test of the program alone, VASP made r²SCAN+rVV10 single points on the same structures for 1099 steps of smaller fragments without spin. Its barriers differed from our DFT code's by a mean 0.004 eV (0.6% of their mean size), and by at most 0.03."], "outcome": "The top is a saddle that was converged on DFT's forces, with a negative curvature along its mode. DFT relaxations from its two sides gave the structures before and after it. Those could stop at 0.05 eV/Å, so either may be a shelf and no true minimum.", "top_above_the_reactants_eV": {"rev-vdW-DF2": 1.31, "r²SCAN+rVV10": 1.37, "optB88-vdW": 1.44, "RPBE": 1.39, "range": "0.13 eV, 9% of their mean size (0.13 eV without RPBE)"}, "reaction_energy_eV": {"rev-vdW-DF2": -0.14, "r²SCAN+rVV10": -0.18, "optB88-vdW": -0.13, "RPBE": -0.27, "range": "0.14 eV, 78% of their mean size (0.05 eV without RPBE)", "signs": "agree"}, "rates": {"about": "By transition-state theory, at kT/h over the highest in free energy of the top and the two sides, with no tunnelling, diffusion or count of equivalent paths. Where two fragments meet, a constant is per site, and is to be multiplied by both coverages. The adsorbate's atoms vibrate harmonically on a rigid slab, with imaginary modes and those under 50 cm⁻¹ raised to that, which understates the entropy of what is loosely bound.", "°C": [200, 300, 400], "forward": {"rev-vdW-DF2_zero_point_change_to_the_top_eV": -0.05, "rev-vdW-DF2_prefactor_over_the_top_at_300_°C_per_s": "2.9e+12", "log10_rate_constant_per_s": {"rev-vdW-DF2": [-1.1, 1.3, 3.0], "r²SCAN+rVV10": [-1.7, 0.8, 2.5], "optB88-vdW": [-2.4, 0.2, 2.1], "RPBE": [-1.9, 0.6, 2.4], "range": [1.3, 1.1, 0.9], "range_without_RPBE": [1.3, 1.1, 0.9]}}, "backward": {"rev-vdW-DF2_zero_point_change_to_the_top_eV": -0.04, "rev-vdW-DF2_prefactor_over_the_top_at_300_°C_per_s": "2.6e+12", "log10_rate_constant_per_s": {"rev-vdW-DF2": [-2.7, 0.0, 1.8], "r²SCAN+rVV10": [-3.8, -0.9, 1.1], "optB88-vdW": [-3.9, -1.1, 1.0], "RPBE": [-4.9, -1.9, 0.3], "range": [2.2, 1.9, 1.5], "range_without_RPBE": [1.2, 1.1, 0.8]}}}, "in_rev-vdW-DF2": {"apart": {"SiBrCH3*": "Si to 1 Si and 1 W", "CH3*": "C to 1 Si", "SiBr*": "Si to 2 Si and 1 W"}, "along_the_path": {"before": {"eV_against_the_top_on_the_structures_mesh": -0.21, "parting_C1–Si5_Å": 1.93, "bonded": "Si to 3 Si and 1 W"}, "top": {"eV_against_the_top_on_the_structures_mesh": 0.0, "parting_C1–Si5_Å": 2.11, "bonded": "C to 1 Si; Si to 4 Si and 1 W"}, "after": {"eV_against_the_top_on_the_structures_mesh": -1.36, "parting_C1–Si5_Å": 3.53, "bonded": "C to 1 Si; Si to 4 Si and 2 W"}}, "at_the_top": {"bonds_to_the_slab_Å": {"C1–Si(s)": [2.29], "Si5–Si(s)": [2.4, 2.54, 2.66, 2.91], "Si5–W(s)": [2.65]}, "own_bonds_Å": {"C1–H2": 1.11, "C1–H3": 1.1, "C1–H4": 1.1, "C1–Si5": 2.11, "Si5–Br6": 2.31}, "bader_charge_e": -0.3, "bader_charges_e": {"C1": -0.68, "H2": 0.04, "H3": 0.05, "H4": 0.06, "Si5": 0.86, "Br6": -0.62}, "work_function_eV": {"clean": 4.63, "with_it": 4.43}, "d_band_centre_of_the_bonded_atoms_when_clean_eV": -0.31, "largest_move_of_a_slab_atom_Å": 0.49, "wavenumbers_cm-1": "120i 37 81 108 154 175 225 239 380 403 633 714 1201 1357 1371 2888 2961 3042", "structure_Å": "C1 0.00 0.00 2.04; H2 0.18 -1.09 1.96; H3 0.79 0.40 2.69; H4 -0.99 0.07 2.52; Si5 -0.27 1.60 0.69; Br6 -0.41 3.08 2.46; Si(s) 0.61 -0.49 -0.11; Si(s) -0.76 2.37 -1.81; W(s) 1.65 1.58 -1.14; Si(s) 0.89 3.98 -0.52; Si(s) -2.34 0.67 -0.44"}}, "run_times": ["a search for a fragment's poses with the learned potential PET-MAD (90 atoms): 359 s on 16 vCPUs (AMD EPYC).", "a search for a step's saddles with the learned potential PET-MAD (90 atoms): 1,602 s on 16 vCPUs (AMD EPYC).", "rev-vdW-DF2 search for a saddle and its ends in our DFT code, with the learned potential PET-MAD choosing the steps (90 atoms): 1,431 s on 16 vCPUs (AMD EPYC).", "rev-vdW-DF2 relaxation of a slab in our DFT code (84 atoms): 26 s on 16 vCPUs (AMD EPYC).", "rev-vdW-DF2 single point on a slab in our DFT code, with a search for lower electronic states, 3 runs (84 to 90 atoms): 16 to 806 s each on 16 vCPUs (AMD EPYC, Intel Xeon).", "r²SCAN+rVV10 single point on a slab in our DFT code, with a search for lower electronic states, 2 runs (84 to 90 atoms): 82 to 232 s each on 16 vCPUs (AMD EPYC, Intel Xeon).", "optB88-vdW single point on a slab in our DFT code, with a search for lower electronic states, 2 runs (84 to 90 atoms): 29 to 40 s each on 16 vCPUs (AMD EPYC).", "RPBE single point on a slab in our DFT code, with a search for lower electronic states, 2 runs (84 to 90 atoms): 19 to 31 s each on 16 vCPUs (AMD EPYC).", "searches for saddles and their ends with a learned potential, and not DFT (90 atoms): 23 s on one shared H100.", "rev-vdW-DF2 force constants of an adsorbate by finite differences in our DFT code (90 atoms): 416 s on 16 vCPUs (AMD EPYC)."]}